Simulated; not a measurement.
{"formula": "Sc3MnZn2", "space_group": "P4/mmm", "property": "plasma frequency and Fermi velocity", "method": {"name": "r²SCAN", "program": "The DFT code and BoltzTraP2 26.3.1", "known_error": "In our tests on 28 metals, its plasma frequencies missed the measured ones by 13% in the median and were mostly too high, most of all in the magnets Fe and FeSn, at 1.7 and 2.6 times the measured."}, "notes": ["BoltzTraP2 interpolated the bands from 630 irreducible k-points. The sums over the Fermi surface are at 300 K, without spin–orbit coupling. The plasma frequency is Drude's, unscreened. All electrons are taken to have one mean free path λ, which isn't calculated. Correlations that make electrons heavier are left out.", "These are the figures of the magnetic order that is given, and can change much with that order.", "The remaining notes are on the crystal's structure and ground state.", "r²SCAN can give a metal moments that are too large, or that the real one lacks, and can choose the wrong order."], "caution": "The crystal's structure or ground state is in some doubt; see the notes after the results.", "values": {"plasma_frequency_eV": 3.36, "rms_fermi_velocity_1e5_m_per_s": 2.85, "resistivity_times_mean_free_path_1e-16_ohm_m2": 13.8, "lowest_plasma_frequency_eV": 1.81, "highest_plasma_frequency_eV": 3.91, "resistivity_times_mean_free_path_along_best_axis_1e-16_ohm_m2": 10.6, "resistivity_times_mean_free_path_along_worst_axis_1e-16_ohm_m2": 36.0}, "structure": {"cell": {"a": 3.354, "c": 10.027}, "sites": [["Sc", "1a", 0, 0, 0], ["Sc", "2g", 0, 0, 0.3316], ["Mn", "1d", 0.5, 0.5, 0.5], ["Zn", "2h", 0.5, 0.5, 0.1663]], "relaxed_in": "r²SCAN", "starting_structure": "a calculated one from the Alexandria database"}, "ground_state": {"method": "r²SCAN", "program": "dft", "energy_above_hull_meV_per_atom": 30, "magnetic_order": "antiferromagnetic", "kind_of_order_is_decided_in_this_method": false}, "notes_on_the_results": {"notes": ["The plasma frequency is 3.91 eV in the ab plane and 1.81 along c, with a root mean square of 3.36. On their own k-mesh, these sums have 1.00 states per eV and atom at the Fermi level.", "The resistivity times λ is 10.6 × 10⁻¹⁶ Ω m² in the ab plane and 36.0 along c, with a harmonic mean of 13.8.", "The remaining notes are on the crystal's structure and ground state.", "The magnetic order is undecided, since the lowest states are too close to rank with confidence."]}, "run_times": {"this_property": ["r²SCAN single point with band energies, 7 runs (12 atoms, 484 k-points, spin-polarised): from 26 s (bands at 108 k-points) to 75 s (bands at 630 k-points) on 16 vCPUs, summing to 5.2 min.", "BoltzTraP2, band interpolation and Boltzmann transport, 4 runs (12 atoms, 22 bands): from 5 s (56 irreducible k-points) to 10 s (630 irreducible k-points) on 4 vCPUs (AMD EPYC), summing to 29 s.", "Together these used 86 vCPU-minutes."]}}